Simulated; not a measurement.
{"formula": "Rb3TeO3F3", "space_group": "R3", "property": "orbital make-up of the electronic states", "method": {"name": "r²SCAN, with Löwdin's projections of the states", "program": "our DFT code", "known_error": "In our tests on 61 crystals, our DFT code and VASP agreed within 0.05 eV on a centre and 1 point on a share nine times in ten, but another choice of orbitals often changes a share by 10 to 60% of itself, and typically moves a centre by 0.1 eV, or by 0.3 for an early metal's d and 0.7 for a metal's p."}, "notes": ["Our DFT code projects the states on free atoms' orbitals, made orthogonal by Löwdin's method, and our own script averages over energy, so counts and shares are approximate.", "A shell's centre is the mean energy of the middle 80% of its filled states, over all its element's atoms, and its marks are the means around their 10% and 90% points. Its count includes its share of the bonds, so a formally empty shell has one too.", "What a shell has below the lowest energy that is counted, as in the 2s bands of N, O and F, is left out, so its count can be short.", "Energies are from the valence-band top, and states are counted down to −12 eV, or −17 for Rb 4p and Te 5s. A shell may have gaps between its marks, so its centre is a mean and needn't be a level. Weight in a distant band can pull a mark far out, and the centre too.", "The shares of the highest filled and the lowest empty state are means over any states that are degenerate with them. Those within 0.3 eV can differ, since a flatter band nearby can outweigh that state.", "The rest of the states lies in shells that aren't named, such as most elements' outer s, or in no orbital, as between the atoms. At the lowest empty state it is so large that the named shells are a poor description. Most metals' empty p shells aren't projected on, so their neighbours' counts and shares take in part of that weight.", "These states are calculated without spin–orbit coupling, which would split Rb 4p and Te 5p.", "The remaining notes are on the crystal's structure and ground state.", "The gap in r²SCAN is typically 20 to 30% too narrow, by our tests."], "values": {"filled_shells": {"Rb 4p": {"electrons_per_atom": 6.0, "centre_eV": -8.76, "lower_mark_eV": -9.1, "upper_mark_eV": -8.3}, "Te 5s": {"electrons_per_atom": 0.7, "centre_eV": -8.82, "lower_mark_eV": -9.6, "upper_mark_eV": -5.8}, "Te 5p": {"electrons_per_atom": 1.2, "centre_eV": -4.52, "lower_mark_eV": -6.9, "upper_mark_eV": -1.7}, "O 2p": {"electrons_per_atom": 5.1, "centre_eV": -1.05, "lower_mark_eV": -4.0, "upper_mark_eV": -0.1}, "F 2p": {"electrons_per_atom": 5.7, "centre_eV": -3.8, "lower_mark_eV": -5.9, "upper_mark_eV": -2.5}}, "shares_within_0.3_eV_of_the_valence_band_top_percent": {"O 2p": 94, "F 2p": 3, "the rest": 3}, "shares_within_0.3_eV_of_the_conduction_band_bottom_percent": {"O 2p": 24, "Te 5s": 21, "F 2p": 14, "Te 5p": 4, "the rest": 38}, "shares_of_the_highest_filled_state_percent": {"O 2p": 97, "F 2p": 1, "the rest": 2}, "shares_of_the_lowest_empty_state_percent": {"O 2p": 21, "Te 5s": 19, "F 2p": 12, "Te 5p": 3, "the rest": 45}}, "structure": {"cell": {"a": 6.51, "c": 15.574}, "sites": [["Rb", "3a", 0, 0, 0], ["Rb", "3a", 0, 0, 0.2403], ["Rb", "3a", 0, 0, 0.4968], ["Te", "3a", 0, 0, 0.7537], ["O", "9b", 0.0477, 0.4659, 0.4711], ["F", "9b", 0.1547, 0.7396, 0.3303]], "relaxed_in": "r²SCAN", "starting_structure": "a calculated one from the Open Quantum Materials Database"}, "ground_state": {"method": "r²SCAN", "program": "our DFT code", "energy_above_hull_meV_per_atom": 0, "magnetic_order": "none"}, "notes_on_the_results": {"notes": ["The highest energy at which Rb 4p holds most of the states is −7.92 eV, and the next band begins 2.50 eV above that."]}, "run_times": {"this_property": ["Our DFT code, r²SCAN single point with density of states (10 atoms, 5×5×5 k-mesh, 11×11×11 k-mesh for the density of states): 36 s on 16 vCPUs (Intel Xeon)."]}}